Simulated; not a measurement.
{"formula": "Sr2Bi2Te5", "space_group": "P-3m1", "property": "band gap under pressure", "method": {"name": "r²SCAN+rVV10, from cells of slightly less and more volume with the shape and atoms relaxed, at 0 K", "program": "dft", "known_error": "In our tests of r²SCAN on nine mostly stiff crystals without moments, the gap's dE/d ln V was on average 1.0 eV from the measured one and its dE/dP 7 meV per GPa, though a soft crystal's error per GPa can be many times that."}, "notes": ["Its molecules, chains or layers are only weakly bound to one another, so the modulus, and any slope per GPa, is rough.", "The remaining notes are on the crystal's structure and ground state.", "Without spin–orbit coupling, the gap in r²SCAN+rVV10 of a compound of Pb, Bi or Po can be far wider than the real one, as it is in PbTe and Bi₂Te₃.", "With spin–orbit coupling a gap in r²SCAN+rVV10 is usually too narrow, so it needn't be nearer the real one than the gap without."], "caution": "Some of these results are doubtful; see the notes after them.", "structure": {"cell": {"a": 4.537, "c": 18.151}, "sites": [["Sr", "2d", "1/3", "2/3", 0.1095], ["Bi", "2c", 0, 0, 0.3306], ["Te", "1a", 0, 0, 0], ["Te", "2d", "1/3", "2/3", 0.4201], ["Te", "2d", "1/3", "2/3", 0.78]], "relaxed_in": "r²SCAN+rVV10", "starting_structure": "a calculated one, made by putting other elements into a structure from the Materials Project or the Crystallography Open Database and relaxing it with the learned potential PET-OMat"}, "values": {"gap_slope_with_pressure_meV_per_GPa": null, "gap_slope_with_log_volume_eV": null, "least_direct_gap_slope_with_log_volume_eV": null, "hydrostatic_bulk_modulus_GPa": 31.9}, "ground_state": {"method": "r²SCAN+rVV10", "program": "dft", "energy_above_hull_meV_per_atom": 36, "band_gap_eV": 0.86, "band_gap_with_spin_orbit_eV": 0.0, "magnetic_order": "none"}, "notes_on_the_results": {"notes": ["With 2% less and more volume (steps of 0.02 in ln V), and the shape and atoms relaxed, the pressure changes by +0.70 and −0.58 GPa, which is a bulk modulus of 31.9 GPa. Each 1% of volume changes a by 0.24% and c by 0.51%.", "The r²SCAN+rVV10 gap changes by −36 meV when squeezed and by +49 meV when stretched. Those make no single slope. The squeezed side alone gives a dE/d ln V of 1.78 eV and the stretched side 2.43, and neither counts as a result.", "The least direct gap changes by −36 meV when squeezed and by +49 meV when stretched. Those make no single slope. The squeezed side alone gives a dE/d ln V of 1.78 eV and the stretched side 2.43, and neither counts as a result.", "Spin–orbit coupling closes the gap in r²SCAN+rVV10, so these values, which leave it out, may be far off."]}, "run_times": {"this_property": ["r²SCAN+rVV10 relaxation in a fixed cell, 7 runs (9 atoms, 144 k-points): from 6 s (1 step) to 16 s (6 steps) on 16 vCPUs (AMD EPYC), summing to 74 s.", "r²SCAN+rVV10 single point with band energies, 3 runs (9 atoms, 98 k-points, bands at 26 k-points): 12 to 16 s each on 4 vCPUs (AMD EPYC), summing to 41 s.", "Together these used 22 vCPU-minutes."]}}